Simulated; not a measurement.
{"formula": "Hf3N4", "space_group": "I-43d", "property": "the elastic constants, and the bulk, shear and Young's moduli", "method": {"name": "small strains, starting from the crystal as relaxed in rev-vdW-DF2", "program": "VASP 6.6.1", "run_in": "rev-vdW-DF2", "as_run": ["VASP strained the relaxed crystal, in rev-vdW-DF2."], "in_general": "The cell is strained slightly along each independent direction, its atoms are relaxed, and the elastic constants are read from the stresses, in the ground state's own method and magnetic order. The moduli are Hill's means for a dense polycrystal at 0 K. They say how a perfect crystal gives at first, and nothing of when it yields or breaks. Our DFT code, VASP or ABINIT gives the forces and stresses, and our own scripts fit the constants to them. Outside our DFT code they also relax the atoms, and they correct VASP's stress for its cutoff."}, "notes": ["VASP strained the relaxed crystal, in rev-vdW-DF2."], "structure": {"cell": {"a": 6.687}, "sites": [["Hf", "12a", 0.375, 0, 0.25], ["N", "16c", 0.0691, 0.0691, 0.0691]], "relaxed_in": "rev-vdW-DF2", "starting_structure": "a measured one from the Crystallography Open Database"}, "values": {"bulk_modulus_in_GPa": 246, "shear_modulus_in_GPa": 142, "Young's_modulus_in_GPa": 357}, "notes_on_the_results": {"notes": ["Elastic constants in GPa (atoms relaxed under strains of about 1%): C₁₁ = 450, C₁₂ = 144, C₄₄ = 135.", "A polycrystal, by Hill's mean: bulk modulus 246 GPa, shear modulus 142 GPa, Young's modulus 357 GPa, Poisson's ratio 0.26."]}, "run_times": {"this_calculation": ["The learned potential PET-OMat, finite-difference Hessian to precondition DFT's relaxation, 3 runs (14 atoms): 7 to 11 s each on 4 vCPUs, summing to 28 s.", "VASP, rev-vdW-DF2 relaxation in a fixed cell for the elastic constants, 3 runs (14 atoms, 5×5×5 k-mesh): from 48 s (2 steps) to 3.5 min (3 steps) on 16 vCPUs, summing to 6.9 min.", "Together these used 1.9 vCPU-hours."]}}